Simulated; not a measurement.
{"formula": "BaCuCr2O8", "space_group": "P-1", "property": "electric field gradients and quadrupole couplings", "method": {"name": "r²SCAN+U (U = 3 eV on Cu and 1 eV on Cr)", "program": "dft", "known_error": "In our tests on 74 crystals, none a known magnet or with a U, 83 quadrupole couplings lay typically 10% from the measured ones, but small ones can be far off, and in four salts with nearly degenerate d orbitals Fe's Mössbauer splittings were mostly 1.6 to 3 times too large."}, "notes": ["The gradients are for atoms at rest. Vzz is the tensor's principal value of largest size. A coupling is the size of eQVzz/h, for the isotope's tabulated quadrupole moment Q (Stone, IAEA, INDC(NDS)-0833, 2021). A site's number counts its element's sites in the structure's order.", "The gradients are those of the magnetic state, whose order, uneven filling of the orbitals or slight distortion can give a site a gradient or an asymmetry that the structure's symmetry forbids. Where it makes a site's atoms differ, the largest is given. An NQR line leaves out the hyperfine field of that order, which would split it.", "The remaining notes are on the crystal's structure and ground state.", "In our tests on ten oxides and oxychlorides of divalent Cu, the gap in r²SCAN with a U missed measured ones by 0.4 eV on average, and was from 1.0 too narrow to 0.4 too wide.", "r²SCAN+U can choose the wrong magnetic order, or give one to a crystal that really has none.", "With a U, an order of the d orbitals can distort a crystal far more than it really does."], "caution": "Some of these results are doubtful; see the notes after them.", "values": {"sites": {"Ba": {"Vzz_1e21_V_per_m2": 3.41, "asymmetry": 0.83, "isotope": "137Ba", "quadrupole_coupling_size_MHz": 19.4, "highest_NQR_line_MHz": 10.8}, "Cu": {"Vzz_1e21_V_per_m2": -20.5, "asymmetry": 0.03, "Vzz_axis": "at 89° to its shortest bond (to O)", "isotope": "63Cu", "quadrupole_coupling_size_MHz": 109, "highest_NQR_line_MHz": 54.4}, "Cr": {"Vzz_1e21_V_per_m2": 2.69, "asymmetry": 0.61, "isotope": "53Cr", "quadrupole_coupling_size_MHz": 9.77, "highest_NQR_line_MHz": 5.18}, "O1": {"Vzz_1e21_V_per_m2": 4.83, "asymmetry": 0.6, "isotope": "17O", "quadrupole_coupling_size_MHz": 2.99, "highest_NQR_line_MHz": 0.844}, "O2": {"Vzz_1e21_V_per_m2": 4.1, "asymmetry": 0.3, "isotope": "17O", "quadrupole_coupling_size_MHz": 2.54, "highest_NQR_line_MHz": 0.749}, "O3": {"Vzz_1e21_V_per_m2": 3.45, "asymmetry": 0.26, "isotope": "17O", "quadrupole_coupling_size_MHz": 2.14, "highest_NQR_line_MHz": 0.633}, "O4": {"Vzz_1e21_V_per_m2": 2.63, "asymmetry": 0.16, "isotope": "17O", "quadrupole_coupling_size_MHz": 1.63, "highest_NQR_line_MHz": 0.487}}}, "structure": {"cell": {"a": 4.96, "b": 4.991, "c": 7.788, "alpha": 88.65, "beta": 71.93, "gamma": 62.09}, "sites": [["Ba", "1a", 0, 0, 0], ["Cu", "1g", 0, 0.5, 0.5], ["Cr", "2i", 0.4969, 0.2611, 0.7303], ["O", "2i", 0.1468, 0.7479, 0.3373], ["O", "2i", 0.2225, 0.5376, 0.6596], ["O", "2i", 0.3578, 0.3293, 0.9544], ["O", "2i", 0.4665, 0.0686, 0.3226]], "relaxed_in": "r²SCAN+U (U = 3 eV on Cu and 1 eV on Cr)", "starting_structure": "a calculated one from the Alexandria database"}, "ground_state": {"method": "r²SCAN+U", "program": "dft", "energy_above_hull_meV_per_atom": 35, "magnetic_order": "ferromagnetic", "kind_of_order_is_decided_in_this_method": false}, "notes_on_the_results": {"notes": ["By Löwdin's projections, Cu's d orbitals hold 9.19 electrons, and dxy + dx²−y² − (dxz + dyz)/2 − dz² is −0.69, with z along the axis of Vzz. These counts move charge from anions to cations, so they compare only between sites with like neighbours, and to about 0.03 electron. A positive imbalance makes Vzz more positive, but uneven p orbitals, which aren't counted, often outweigh it.", "Where the asymmetry is near 1, Vzz's sign and axis say little.", "The remaining notes are on the crystal's structure and ground state.", "The crystal's relaxation began in space group R-3 with 12 atoms in the primitive cell, and didn't keep that symmetry.", "The magnetic order is undecided, since the lowest states are too close to rank with confidence.", "The electrons with a U may settle in several states, and this is the lowest that a search found in this cell."]}, "run_times": {"this_property": ["r²SCAN+U single point with electric field gradients (12 atoms, 256 k-points, spin-polarised): 29 s on 16 vCPUs (AMD EPYC).", "r²SCAN+U single point (12 atoms, 256 k-points, spin-polarised): 51 s on 16 vCPUs (AMD EPYC).", "Together these used 21 vCPU-minutes."]}}